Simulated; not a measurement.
{"formula": "Fe4O5", "space_group": "Cmcm", "property": "the elastic constants, and the bulk, shear and Young's moduli", "method": {"name": "small strains, starting from the crystal as relaxed in revTPSS", "program": "VASP 6.6.1", "run_in": "revTPSS", "as_run": ["VASP strained the relaxed crystal, in revTPSS."], "in_general": "The cell is strained slightly along each independent direction, its atoms are relaxed, and the elastic constants are read from the stresses, in the ground state's own method and magnetic order. The moduli are Hill's means for a dense polycrystal at 0 K. They say how a perfect crystal gives at first, and nothing of when it yields or breaks. Our DFT code, VASP or ABINIT gives the forces and stresses, and our own scripts fit the constants to them. Outside our DFT code they also relax the atoms, and they correct VASP's stress for its cutoff.", "caveats": ["The ground state's runs didn't search the filling of the open d or f shell, so a state of lower energy, perhaps with a gap, may have been missed."]}, "notes": ["VASP strained the relaxed crystal, in revTPSS."], "structure": {"cell": {"a": 2.818, "b": 9.894, "c": 12.544}, "sites": [["Fe", "4a", 0, 0, 0], ["Fe", "4c", 0, 0.5032, 0.25], ["Fe", "8f", 0, 0.2586, 0.6202], ["O", "4c", 0, 0.8454, 0.25], ["O", "8f", 0, 0.0892, 0.1437], ["O", "8f", 0, 0.3587, 0.0425]], "relaxed_in": "revTPSS", "starting_structure": "a measured one from the Crystallography Open Database"}, "values": {"bulk_modulus_in_GPa": null, "shear_modulus_in_GPa": null, "Young's_modulus_in_GPa": null}, "notes_on_the_results": {"notes": ["Stiffness: no result. A strained cell's calculation didn't finish."]}, "run_times": {"this_calculation": ["The learned potential PET-OMat, finite-difference Hessian to precondition DFT's relaxation, 5 runs (18 atoms): 12 to 13 s each on 4 vCPUs (AMD EPYC), summing to 61 s.", "VASP, revTPSS relaxation in a fixed cell for the elastic constants, unfinished (18 atoms, 1,296 k-points, spin-polarised): 5.0 h on 32 vCPUs (AMD EPYC).", "Together these used 160 vCPU-hours."]}}